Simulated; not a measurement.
{"formula": "Hg2Cr2O8·H2O", "space_group": "C2/c", "property": "Bader charges", "method": {"name": "r²SCAN+rVV10, with Bader's analysis of the density", "program": "our DFT code", "known_error": "In our tests on over 100 crystals, our DFT code's and VASP's mean charges of an element differed by 0.01 e in the median, and by about 0.3 e at most, in perchlorates, where our DFT code's match a calculation with all the electrons."}, "notes": ["Sites are numbered by element in the order of the structure's list, and are given only where an element's atoms differ by 0.05 e or more.", "A Bader charge is not an oxidation state: in a salt it's usually smaller, and in an alloy it also counts how the atoms share the space.", "Our own script averages the atoms' charges, and gives any maximum of the density on a bond between two like atoms of a non-metal or metalloid to those atoms.", "The values leave out spin–orbit coupling.", "The remaining notes are on the crystal's structure and ground state.", "The gap in r²SCAN+rVV10 is typically 20 to 30% too narrow, by our tests."], "values": {"mean_charges_e": {"Hg": 1.24, "Cr": 2.18, "O": -0.9, "H": 0.63}, "charges_of_unlike_sites_e": {"O1": -1.17, "O2": -0.96, "O3": -0.79, "O4": -0.92, "O5": -0.79}, "mean_basin_volumes_Å3": {"Hg": 18.3, "Cr": 7.2, "O": 14.8, "H": 2.1}}, "structure": {"cell": {"a": 11.892, "b": 5.113, "c": 13.065, "beta": 108.53}, "sites": [["Hg", "8f", 0.1245, 0.2245, 0.3743], ["Cr", "8f", 0.1489, 0.3068, 0.0983], ["O", "4e", 0, 0.8538, 0.25], ["O", "8f", 0.049, 0.3617, 0.1651], ["O", "8f", 0.0857, 0.1701, 0.9847], ["O", "8f", 0.2008, 0.4001, 0.573], ["O", "8f", 0.2458, 0.3742, 0.8302], ["H", "8f", 0.0325, 0.264, 0.708]], "relaxed_in": "r²SCAN+rVV10", "starting_structure": "a measured one from the Crystallography Open Database"}, "ground_state": {"method": "r²SCAN+rVV10", "program": "our DFT code", "energy_above_hull_meV_per_atom": 1, "magnetic_order": "none"}, "run_times": {"this_property": ["Our DFT code, r²SCAN+rVV10 single point with Bader charges (30 atoms, 120 k-points): 19 s on 16 vCPUs (AMD EPYC)."]}}